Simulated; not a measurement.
{"formula": "Ru2SiB2", "space_group": "I4/mmm", "property": "Bader charges", "method": {"name": "r²SCAN, with Bader's analysis of the density", "program": "our DFT code", "known_error": "In our tests on over 100 crystals, our DFT code's and VASP's mean charges of an element differed by 0.01 e in the median, and by about 0.3 e at most, in perchlorates, where our DFT code's match a calculation with all the electrons."}, "notes": ["A Bader charge is not an oxidation state: in a salt it's usually smaller, and in an alloy it also counts how the atoms share the space.", "Our own script averages the atoms' charges, and gives any maximum of the density on a bond between two like atoms of a non-metal or metalloid to those atoms.", "Electrons between the atoms, as in an electride, count as an atom's unless the density has a maximum there."], "values": {"mean_charges_e": {"Ru": -0.39, "Si": 0.69, "B": 0.05}, "mean_basin_volumes_Å3": {"Ru": 14.1, "Si": 9.9, "B": 6.8}}, "structure": {"cell": {"a": 2.893, "c": 12.341}, "sites": [["Ru", "4e", 0, 0, 0.383], ["Si", "2a", 0, 0, 0], ["B", "4d", 0, 0.5, 0.25]], "relaxed_in": "r²SCAN", "starting_structure": "a calculated one from the Alexandria database"}, "ground_state": {"method": "r²SCAN", "program": "our DFT code", "energy_above_hull_meV_per_atom": 0, "magnetic_order": "none"}, "run_times": {"this_property": ["Our DFT code, r²SCAN single point with Bader charges (5 atoms, 1,728 k-points): 14 s on 4 vCPUs (AMD EPYC)."]}}